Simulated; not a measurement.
{"material": "amorphous SiO₂/largely crystalline HfO₂ with an oxide layer of 75% Th and 25% Ba", "family": "dipole layers between amorphous silica and largely crystalline hafnia", "design": {"dopant": "Th", "codopant": "Ba", "share": 25}, "added_cations_1e14_per_cm2": {"Ba": 1.81, "Th": 5.44}, "method": "Learned potentials made this structure. NEP89 quenched the two films, and PET-MAD relaxed them, and then, with every mass set to 25 u, melted the middle of the stack at 5000 K, held it at 3200 K for 4.5 ps, cooled it to 1400 K in 9 ps and then to 100 K, and relaxed it. r²SCAN at 500 eV (PAW, Γ point, dipole correction) then relaxed it for up to 12 steps, towards 0.12 eV/Å. Atoms tagged 0 stayed where the potentials put them, and those tagged 2 moved as one body. The undoped stacks' and crystalline oxides' values were calculated beforehand in the DFT code, with the same PAW files. A threshold shift is the vacuum step of a blank, which is the same stack with a layer of HfO₂, less this stack's.", "check_against_measurements": "This method missed its check: for six elements, differences between mean shifts were 0.32 V off, where 0.25 was allowed and predicting no change gives 0.44. That supports a large change's direction, and not its size. The other quantities are unchecked. No measured shift was compared for Ba. No measured shift was compared for Th.", "limits": "There is no silicon channel, gate metal or fixed charge, and the layer was put at the interface by hand. The potentials have no explicit long-range electrostatics. PET-MAD's energies favour large dipoles more than r²SCAN's do, so it probably exaggerates differences between layers. The slab's free faces can set its gap. The melt's height is fixed by an assumed volume for each oxide, which the added thickness mostly repeats.", "note": "This is one small glass. Its step scatters from glass to glass by 0.6 to 1.2 V, depending on the layer, so only the mean of many is a prediction. A state's shares are as the DFT code divides it among the atoms, and another division would give other shares.", "zero_of_the_shifts": "The blank only adds HfO₂ to HfO₂, which should shift nothing, yet its vacuum step lies 0.26 ± 0.05 V from that of the stack with no layer, for an unknown cause. So the zero of these shifts is unsure by about that much, and those from the blank were mostly more negative than the measured ones.", "threshold_shift_of_all_cells_V": {"mean": -0.793, "standard_error": 0.072, "cells": 128, "mean_from_the_stack_with_no_layer": -0.529}, "r2SCAN": {"vacuum_step_hafnia_less_silica_eV": -1.918, "slab_gap_eV": 3.923, "highest_filled_state_shares": {"O": 0.95, "Si": 0.04, "Hf": 0.0, "Th": 0.0, "Ba": 0.01}, "lowest_empty_state_shares": {"O": 0.38, "Si": 0.0, "Hf": 0.61, "Th": 0.0, "Ba": 0.0}, "threshold_shift_V": 0.827, "largest_force_left_eV_per_angstrom": 0.063, "dopants": {"Ba": {"effective_coordination_number": 5.06, "oxygen_bond_angstrom": 2.693, "share_of_its_oxygens_on_Si": 0.55, "share_of_its_oxygens_on_Hf": 0.45}, "Th": {"effective_coordination_number": 5.8, "oxygen_bond_angstrom": 2.331, "share_of_its_oxygens_on_Si": 0.44, "share_of_its_oxygens_on_Hf": 0.59}}, "Si_O_Si_bridges": 38, "oxygens_on_one_Si": 20, "O_O_bonds": 0}, "structure_from_the_learned_potentials": {"cell_angstrom": [10.5, 10.5, 30.0], "elements": "O O O Si O O Si Si O O O O O O Si O O Si Si O O O Si O O Si Si Si Si O O O Si Si O O O O O O O O O Si O Si O O O O O O Si Si Si O Si O Si O Si O O Si O Si Si O O O O O O O Hf Hf O O O Hf O O O Hf O Hf Hf O O O O Hf O Hf O O Hf O Hf O Hf O O Hf O Hf O O O O O O Hf O O O O Hf Hf Hf O O O O O Hf O Hf O O O Hf Hf Hf O O Hf O Hf O O O O O Th O Th O O O Th O O Ba O O O O Th Ba Th O O O Th O", "tags": "0101010001001100011110011111000000101000011100110011001110000000111100112121111221111222211111112111122221221222211122112221111212112112212211211111111111111111111111", "positions_angstrom": [[1.491, 1.993, 8.917], [2.102, 4.556, 10.173], [9.067, 2.102, 5.411], [5.747, 9.671, 10.969], [9.126, 8.83, 7.569], [0.954, 6.368, 11.709], [10.117, 4.784, 8.293], [3.852, 3.66, 6.58], [1.049, 8.034, 7.636], [4.843, 8.429, 10.39], [8.272, 7.332, 5.569], [5.706, 0.946, 8.138], [7.712, 1.82, 10.049], [0.302, 10.162, 9.064], [5.2, 6.271, 7.195], [8.322, 10.027, 5.374], [3.523, 3.583, 8.14], [0.834, 0.888, 9.928], [2.417, 5.961, 10.995], [8.334, 3.041, 12.168], [1.886, 8.712, 14.703], [2.605, 4.09, 5.668], [10.39, 8.672, 8.571], [2.033, 0.367, 10.963], [8.943, 6.722, 11.918], [8.596, 1.647, 11.421], [8.342, 6.438, 14.808], [7.098, 3.69, 19.7], [1.323, 4.971, 6.042], [8.034, 4.657, 5.765], [4.728, 7.453, 6.189], [4.507, 6.543, 8.642], [7.152, 0.854, 8.889], [3.943, 8.838, 6.485], [2.508, 7.288, 10.008], [4.949, 4.838, 6.49], [9.946, 4.658, 9.882], [9.481, 3.463, 7.589], [6.614, 1.457, 5.692], [8.233, 0.871, 7.67], [0.058, 4.29, 5.303], [6.854, 10.01, 9.815], [2.939, 1.612, 12.958], [3.819, 7.851, 9.28], [1.112, 4.947, 7.671], [1.286, 8.006, 6.023], [10.199, 1.494, 10.944], [3.548, 2.491, 10.48], [4.82, 10.1, 6.058], [6.773, 6.34, 7.456], [8.402, 0.515, 12.557], [10.086, 7.773, 9.838], [9.26, 3.594, 5.972], [5.319, 1.043, 6.548], [2.592, 3.212, 9.39], [7.954, 5.086, 14.027], [3.374, 1.237, 11.456], [9.29, 6.03, 7.654], [9.034, 8.709, 5.944], [0.013, 8.662, 5.295], [8.076, 6.075, 6.572], [2.578, 8.879, 5.634], [1.52, 6.485, 5.546], [8.101, 0.973, 6.047], [6.349, 9.146, 12.351], [2.778, 7.984, 15.873], [10.246, 7.515, 11.418], [3.638, 5.82, 11.968], [3.565, 8.89, 8.064], [4.25, 2.17, 6.152], [4.725, 0.389, 11.306], [0.845, 3.538, 13.511], [6.87, 5.446, 23.999], [0.318, 1.548, 18.638], [4.158, 5.683, 24.099], [2.397, 2.943, 14.543], [0.308, 10.416, 20.843], [0.167, 8.882, 12.152], [0.158, 7.326, 20.87], [4.274, 1.78, 24.138], [8.182, 0.332, 24.141], [2.246, 1.121, 15.355], [2.667, 1.097, 20.551], [4.679, 8.942, 20.361], [9.927, 3.659, 19.853], [6.939, 7.374, 23.312], [1.376, 3.639, 22.529], [5.236, 7.396, 24.531], [10.456, 3.563, 24.118], [2.32, 4.012, 20.746], [0.205, 5.822, 18.774], [9.446, 1.708, 20.168], [7.742, 0.965, 16.246], [1.601, 7.278, 19.244], [8.247, 1.348, 21.799], [5.436, 0.567, 14.901], [9.532, 9.154, 23.934], [8.531, 10.451, 19.438], [3.914, 5.278, 20.221], [5.869, 9.156, 18.683], [4.298, 1.773, 19.452], [7.998, 8.132, 24.705], [8.285, 6.256, 22.167], [9.148, 5.183, 23.692], [5.665, 2.03, 22.705], [1.601, 0.053, 19.177], [2.688, 2.19, 23.056], [4.868, 5.47, 22.284], [5.435, 0.397, 20.567], [2.304, 5.096, 23.535], [2.953, 0.072, 24.298], [8.457, 9.087, 22.223], [6.36, 3.952, 22.55], [5.532, 3.618, 20.295], [3.308, 9.452, 21.992], [3.707, 3.583, 18.577], [10.231, 6.843, 24.178], [4.147, 9.01, 23.768], [3.747, 4.949, 16.668], [9.423, 8.892, 20.391], [4.605, 3.73, 24.613], [5.466, 0.091, 24.258], [7.993, 3.37, 23.597], [2.947, 1.023, 18.031], [5.368, 1.259, 17.729], [9.274, 5.62, 20.329], [2.593, 6.657, 21.007], [9.359, 1.875, 23.475], [8.373, 7.393, 19.558], [0.18, 0.426, 24.085], [2.916, 8.932, 19.353], [4.016, 0.518, 16.257], [6.802, 0.19, 22.632], [7.158, 0.198, 17.966], [7.603, 5.019, 18.953], [2.851, 7.424, 23.994], [1.661, 0.294, 22.565], [5.164, 6.933, 19.938], [1.268, 6.901, 22.786], [5.772, 8.844, 22.365], [0.222, 2.044, 21.936], [10.493, 5.145, 22.09], [0.81, 8.87, 22.901], [9.788, 9.882, 14.911], [7.368, 10.016, 14.348], [7.814, 3.976, 21.146], [6.697, 7.076, 17.978], [1.87, 3.938, 16.349], [3.508, 6.587, 15.554], [7.601, 2.298, 19.056], [9.821, 4.609, 12.222], [8.332, 6.329, 16.467], [9.899, 6.892, 14.613], [5.994, 6.547, 12.374], [5.619, 5.271, 17.109], [7.321, 7.684, 14.486], [4.203, 3.602, 15.211], [3.874, 9.077, 16.379], [0.922, 10.32, 13.53], [6.866, 3.316, 15.72], [10.011, 8.187, 16.415], [1.677, 7.691, 17.051], [0.275, 8.914, 18.723], [2.91, 5.864, 18.503], [1.292, 3.715, 18.538], [7.891, 8.979, 17.021]]}, "structure_after_r2SCAN": {"cell_angstrom": [10.5, 10.5, 30.0], "elements": "O O O Si O O Si Si O O O O O O Si O O Si Si O O O Si O O Si Si Si Si O O O Si Si O O O O O O O O O Si O Si O O O O O O Si Si Si O Si O Si O Si O O Si O Si Si O O O O O O O Hf Hf O O O Hf O O O Hf O Hf Hf O O O O Hf O Hf O O Hf O Hf O Hf O O Hf O Hf O O O O O O Hf O O O O Hf Hf Hf O O O O O Hf O Hf O O O Hf Hf Hf O O Hf O Hf O O O O O Th O Th O O O Th O O Ba O O O O Th Ba Th O O O Th O", "tags": "0101010001001100011110011111000000101000011100110011001110000000111100112121111221111222211111112111122221221222211122112221111212112112212211211111111111111111111111", "positions_angstrom": [[1.491, 1.993, 8.917], [2.071, 4.531, 10.162], [9.067, 2.102, 5.411], [5.806, 9.617, 10.9], [9.126, 8.83, 7.569], [0.947, 6.352, 11.679], [10.117, 4.784, 8.293], [3.852, 3.66, 6.58], [1.049, 8.034, 7.636], [4.856, 8.398, 10.37], [8.272, 7.332, 5.569], [5.706, 0.946, 8.138], [7.716, 1.796, 10.063], [0.291, 10.157, 9.067], [5.2, 6.271, 7.195], [8.322, 10.027, 5.374], [3.523, 3.583, 8.14], [0.865, 0.873, 9.902], [2.402, 5.944, 10.965], [8.359, 2.964, 12.2], [2.057, 8.726, 14.394], [2.605, 4.09, 5.668], [10.39, 8.672, 8.571], [2.097, 0.342, 10.887], [8.92, 6.7, 11.838], [8.648, 1.611, 11.402], [8.445, 6.346, 14.636], [7.245, 3.672, 19.382], [1.323, 4.971, 6.042], [8.034, 4.657, 5.765], [4.728, 7.453, 6.189], [4.507, 6.543, 8.642], [7.152, 0.854, 8.889], [3.943, 8.838, 6.485], [2.502, 7.279, 9.996], [4.949, 4.838, 6.49], [9.93, 4.633, 9.873], [9.481, 3.463, 7.589], [6.614, 1.457, 5.692], [8.233, 0.871, 7.67], [0.058, 4.29, 5.303], [6.911, 9.959, 9.749], [3.085, 1.545, 12.858], [3.811, 7.842, 9.272], [1.112, 4.947, 7.671], [1.286, 8.006, 6.023], [10.254, 1.498, 10.925], [3.591, 2.49, 10.426], [4.82, 10.1, 6.058], [6.773, 6.34, 7.456], [8.526, 0.422, 12.475], [10.087, 7.722, 9.791], [9.26, 3.594, 5.972], [5.319, 1.043, 6.548], [2.588, 3.206, 9.377], [8.036, 4.999, 13.87], [3.464, 1.198, 11.349], [9.29, 6.03, 7.654], [9.034, 8.709, 5.944], [0.013, 8.662, 5.295], [8.076, 6.075, 6.572], [2.578, 8.879, 5.634], [1.52, 6.485, 5.546], [8.101, 0.973, 6.047], [6.406, 9.08, 12.276], [2.947, 7.988, 15.54], [10.237, 7.492, 11.375], [3.622, 5.762, 11.931], [3.565, 8.89, 8.064], [4.25, 2.17, 6.152], [4.818, 0.372, 11.172], [0.846, 3.309, 13.326], [7.032, 5.431, 23.655], [0.468, 1.537, 18.32], [4.32, 5.668, 23.755], [2.454, 2.904, 14.348], [0.473, 10.395, 20.51], [0.169, 8.878, 12.047], [0.322, 7.316, 20.542], [4.436, 1.765, 23.794], [8.344, 0.316, 23.797], [2.297, 1.106, 15.188], [2.817, 1.096, 20.237], [4.836, 8.915, 20.034], [10.068, 3.654, 19.484], [7.101, 7.358, 22.969], [1.538, 3.624, 22.186], [5.398, 7.381, 24.188], [10.618, 3.548, 23.774], [2.491, 4.015, 20.412], [0.402, 5.812, 18.447], [9.589, 1.705, 19.829], [7.906, 0.941, 15.996], [1.797, 7.26, 18.924], [8.409, 1.325, 21.464], [5.577, 0.583, 14.667], [9.694, 9.138, 23.59], [8.702, 10.436, 19.111], [4.095, 5.26, 19.888], [5.984, 9.141, 18.362], [4.462, 1.774, 19.146], [8.16, 8.116, 24.362], [8.447, 6.241, 21.824], [9.31, 5.168, 23.349], [5.827, 2.014, 22.362], [1.761, 0.049, 18.857], [2.85, 2.174, 22.713], [5.03, 5.455, 21.94], [5.601, 0.381, 20.238], [2.466, 5.08, 23.192], [3.114, 0.057, 23.954], [8.619, 9.072, 21.88], [6.522, 3.936, 22.207], [5.687, 3.589, 19.996], [3.464, 9.444, 21.66], [3.896, 3.595, 18.239], [10.393, 6.828, 23.835], [4.309, 8.995, 23.424], [3.912, 4.967, 16.332], [9.592, 8.874, 20.048], [4.767, 3.715, 24.269], [5.628, 0.076, 23.915], [8.155, 3.355, 23.253], [3.083, 1.065, 17.741], [5.5, 1.235, 17.433], [9.437, 5.61, 19.972], [2.771, 6.65, 20.681], [9.521, 1.86, 23.132], [8.576, 7.39, 19.156], [0.342, 0.41, 23.742], [3.077, 8.932, 19.029], [4.132, 0.51, 15.973], [6.964, 0.175, 22.289], [7.289, 0.18, 17.689], [7.711, 5.025, 18.665], [3.013, 7.408, 23.65], [1.823, 0.278, 22.221], [5.337, 6.917, 19.61], [1.43, 6.885, 22.443], [5.934, 8.829, 22.021], [0.372, 2.044, 21.584], [10.65, 5.124, 21.74], [0.972, 8.854, 22.558], [9.901, 9.763, 14.773], [7.493, 9.889, 14.231], [7.983, 3.937, 20.818], [6.807, 7.052, 17.652], [1.98, 4.009, 16.065], [3.699, 6.603, 15.195], [7.736, 2.277, 18.74], [9.839, 4.581, 12.173], [8.543, 6.261, 16.29], [9.997, 6.77, 14.36], [6.001, 6.474, 12.283], [5.788, 5.252, 16.722], [7.355, 7.534, 14.378], [4.294, 3.552, 14.926], [4.042, 9.07, 16.081], [0.955, 10.369, 13.356], [6.882, 3.127, 15.266], [10.157, 8.062, 16.216], [1.876, 7.656, 16.734], [0.454, 8.903, 18.393], [3.111, 5.868, 18.174], [1.468, 3.677, 18.228], [7.986, 8.951, 16.71]]}, "run_times": ["melt and quench of 2 cells with the learned potential PET-MAD, 64 runs (166 atoms): 2,287 to 4,981 s each on 4 vCPUs (AMD EPYC, Intel Xeon).", "r²SCAN relaxation, 128 runs (166 atoms): 161 to 1,592 s each on 16 vCPUs (AMD EPYC, Intel Xeon).", "HSE06 single point, 4 runs (166 atoms): 442 to 631 s each on 16 vCPUs (AMD EPYC)."]}